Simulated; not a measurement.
{"formula": "Sm2SeCl4", "space_group": "C2/c", "property": "refractive index and optical absorption", "method": {"name": "r²SCAN+rVV10 by independent particles, moved to HSE06's gap, without excitons, local fields, phonons or spin–orbit coupling", "program": "our DFT code", "known_error": "We have no test with 4f electrons held in the core, and in our tests on 54 other crystals with direct gaps over 1.2 eV, it missed the refractive index measured below the gap by 3% on average."}, "notes": ["The 4f electrons of Sm are held in the core, so every transition from or to them is missing, and the real crystal can absorb light below these onsets.", "Coordinates of k are in the reciprocal axes of the conventional cell.", "The remaining notes are on the crystal's structure and ground state.", "Sm is calculated as trivalent, with its 4f electrons held in the core, so their moment and levels are left out. Its PAW file is pslibrary's, regenerated with an added f projector that was set by agreement with VASP.", "Sm's empty 4f level may really lie below the conduction band, and narrow the gap.", "The gap in r²SCAN+rVV10 is usually too narrow, unless a real 4f level lies inside it."], "structure": {"cell": {"a": 15.435, "b": 6.418, "c": 7.115, "beta": 97.36}, "sites": [["Sm", "8f", 0.1117, 0.2119, 0.0826], ["Se", "4e", 0, 0.9238, 0.25], ["Cl", "8f", 0.0894, 0.3994, 0.4206], ["Cl", "8f", 0.2218, 0.0753, 0.8242]], "relaxed_in": "r²SCAN+rVV10", "starting_structure": "a calculated one from the Open Quantum Materials Database"}, "values": {"refractive_index_at_long_wavelengths": 2.12, "electronic_permittivity": 4.48, "refractive_index_at_589_nm": 2.19, "refractive_index_at_589_nm_by_polarisation": {"along b": 2.15, "at 8° from a": 2.17, "nearly perpendicular to the ab plane": 2.25}, "birefringence_at_long_wavelengths": 0.082, "birefringence_at_589_nm": 0.099, "abbe_number": 21, "onset_of_direct_absorption_at_1_per_μm_eV": 4.18, "onset_above_band_gap_eV": 0.07, "onset_of_direct_absorption_at_10_per_μm_eV": 4.28, "direct_absorption_at_589_nm_per_μm": 0, "efficiency_of_an_ideal_solar_cell_0.5_μm_thick_by_direct_absorption_percent": 0.0}, "ground_state": {"method": "r²SCAN+rVV10", "program": "our DFT code", "energy_above_hull_meV_per_atom": 20, "magnetic_order_without_4f_moments": "none"}, "notes_on_the_results": {"notes": ["Every transition is moved up by 0.61 eV, which makes the least direct gap 4.13 eV, as in HSE06. That is also its band gap, to within 0.02 eV.", "The transition across r²SCAN+rVV10's least direct gap, at the zone-boundary point k = (0.5, 0.5, 0), is weak: its Kane energy 2|p|²/m is 0.25 eV, as a mean over polarisations. The first transition at that point whose mean Kane energy is 1 eV or more lies 0.73 eV higher.", "Some polarisation reaches 1 per μm at 4.13 eV, and at 4.30 eV all of them do, a spread of 0.17 eV. The first polarisation lies nearly perpendicular to the ab plane and the last perpendicular to the bc plane, 76° apart.", "Up to 11 eV, the mean ε₂, smoothed by 0.1 eV, has a peak of 6.8 at 7.0 eV.", "The onsets share the error of HSE06's gap. In our tests on crystals other than halides to which it gave 4 to 6 eV, HSE06 missed 14 measured band gaps by 0.4 eV on average, nearly always too narrow, and 28 edges of absorption by as much, either way."]}, "run_times": {"this_property": ["Our DFT code, HSE06 single point with band energies (14 atoms, 18 k-points, bands at 8 k-points): 1.8 min on 16 vCPUs (AMD EPYC).", "Our DFT code, r²SCAN+rVV10 single point with independent-particle optics (14 atoms, 50 k-points, 150 bands, k·p interpolation between the k-points): 65 s on 4 vCPUs (AMD EPYC).", "Our DFT code, r²SCAN+rVV10 single point with independent-particle optics (14 atoms, 50 k-points, 1 k-point for the optics, 53 empty bands): 31 s on 4 vCPUs (AMD EPYC).", "Together these used 34 vCPU-minutes."]}}